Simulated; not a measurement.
{"formula": "HfMoO4", "space_group": "C2/m", "property": "refractive index and optical absorption", "method": {"name": "r²SCAN+U by independent particles, moved to HSE06's gap, without excitons, local fields, phonons or spin–orbit coupling", "program": "dft", "known_error": "We have no test on magnets, and in our tests on 54 other crystals with direct gaps over 1.2 eV, it missed the refractive index measured below the gap by 3% on average."}, "notes": ["Those differ slightly, which adds to the error of any difference between the runs, and can by itself fail a check.", "In a magnet one shift for all transitions is crude, and those within an ion's own shell, which colour many such crystals, are missing.", "The onsets share the error of HSE06's gap. In our one test on a magnet of a 4d or 5d metal HSE06's gap was about 2 eV wider than the measured one, and in 44 magnetic insulators of 3d metals it missed by 0.7 eV on average.", "The remaining notes are on the crystal's structure and ground state.", "The gap in r²SCAN+U may be too narrow, but a U on Mo or W can also open a gap in a crystal that is really a metal.", "r²SCAN+U can choose the wrong magnetic order, or give one to a crystal that really has none.", "With a U, an order of the d orbitals can distort a crystal far more than it really does."], "caution": "Some of these results are doubtful; see the notes after them.", "structure": {"cell": {"a": 6.747, "b": 6.711, "c": 3.216, "beta": 91.38}, "sites": [["Hf", "2a", 0, 0, 0], ["Mo", "2d", 0, 0.5, 0.5], ["O", "4h", 0, 0.1975, 0.5], ["O", "4i", 0.3098, 0, 0.0119]], "relaxed_in": "r²SCAN+U (U = 2.7 eV on Mo)", "starting_structure": "a calculated one from the Alexandria database"}, "values": {"refractive_index_at_long_wavelengths": 2.32, "electronic_permittivity": 5.38, "refractive_index_at_589_nm": 2.38, "refractive_index_at_589_nm_by_polarisation": {"at 10° from a": 2.25, "at 29° from b": 2.33, "at 31° from c": 2.55}, "birefringence_at_long_wavelengths": 0.351, "birefringence_at_589_nm": 0.295, "abbe_number": null, "onset_of_direct_absorption_at_1_per_μm_eV": 1.78, "onset_above_band_gap_eV": 0.02, "onset_of_direct_absorption_at_10_per_μm_eV": 3.79, "direct_absorption_at_589_nm_per_μm": 4.8, "efficiency_of_an_ideal_solar_cell_0.5_μm_thick_by_direct_absorption_percent": 23.3}, "ground_state": {"method": "r²SCAN+U", "program": "dft", "energy_above_hull_meV_per_atom": 56, "magnetic_order": "antiferromagnetic"}, "notes_on_the_results": {"notes": ["Every transition is moved up by 0.21 eV, which makes the least direct gap 1.78 eV, as in HSE06. The band gap in HSE06 is 1.76 eV, and without phonons nothing is absorbed between the two.", "The transition across r²SCAN+U's least direct gap is weak: its Kane energy 2|p|²/m is 0.29 eV, as a mean over polarisations. No transition at that point up to 3.0 eV higher has a mean Kane energy of 1 eV.", "Some polarisation reaches 1 per μm at 1.78 eV, but from 2.67 to 2.98 eV none does, and only at 3.61 eV do they all. The first polarisation lies at 27° from c and the last at 38° from a, 76° apart. In between, the strongest absorption falls back to 0.08 per μm, at 2.92 eV.", "Up to 9 eV, the mean ε₂, smoothed, has peaks of 1.3 at 1.9 eV, 3.9 at 4.1 eV and 5.7 at 7.6 eV.", "Light of 589 nm lies above the direct gap, so the index there is the real part of a complex one, which we haven't tested and which can change fast with the wavelength. The mean index doesn't rise from 656 nm to 486, where it is 2.46 and 2.19, so it has no Abbe number.", "Sunlight (AM1.5G) offers 20.8 mA/cm² above the band gap of 1.76 eV, of which a film 500 nm thick on a mirror, with no reflection at its front, absorbs 17.4. With only the radiative loss of a perfect absorber with that gap, a film's efficiency would be 23.3%.", "A weaker band lies below the main absorption, and the onset at 1 per μm may be either's.", "HSE06 can hold up moments and open a false gap in a compound of a 4d or 5d metal that is really a metal, as many ruthenates and molybdates are.", "The remaining notes are on the crystal's structure and ground state.", "The crystal's relaxation began in space group Cmmm with 6 atoms in the primitive cell, and didn't keep that symmetry.", "A U works against bonds between atoms of Mo or W, and favours moments in their place: in our tests with r²SCAN, it removed the pairs of MoO₂'s measured structure, and took the real La₂Mo₂O₇ from 9 to 67 meV per atom above the hull. Here such atoms have moments and lie near enough to bond, so those moments, the structure and any gap may be false, and the crystal may seem more stable than it is."]}, "run_times": {"this_property": ["HSE06 single point with band energies (12 atoms, 60 k-points, bands at 6 k-points, spin-polarised): 44 s on 16 vCPUs (AMD EPYC).", "PBEsol+U single point, 2 runs (12 atoms, 18 k-points, spin-polarised): 5 to 6 s each on 4 vCPUs (AMD EPYC).", "PBEsol+U search for the lowest filling of the orbitals (12 atoms, 18 k-points, spin-polarised, light settings): 18 s on 4 vCPUs (AMD EPYC).", "HSE06 single point with band energies (12 atoms, 60 k-points, bands at 6 k-points, spin-polarised): 2.9 min on 16 vCPUs (AMD EPYC).", "r²SCAN+U single point with independent-particle optics, 2 runs (12 atoms, 256 k-points, spin-polarised): 25 s (1 k-point for the optics, 38 empty bands) and 11 min (54 empty bands) on 16 vCPUs (AMD EPYC).", "Together these used 3.9 vCPU-hours."]}}